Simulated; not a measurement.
{"material": "amorphous SiO₂/largely crystalline HfO₂ with an oxide layer of 50% Be and 50% Ge", "family": "dipole layers between amorphous silica and largely crystalline hafnia", "design": {"dopant": "Be", "codopant": "Ge", "share": 50}, "added_cations_1e14_per_cm2": {"Be": 3.63, "Ge": 3.63}, "method": "Learned potentials made this structure. NEP89 quenched the two films, and PET-MAD relaxed them, and then, with every mass set to 25 u, melted the middle of the stack at 5000 K, held it at 3200 K for 4.5 ps, cooled it to 1400 K in 9 ps and then to 100 K, and relaxed it. r²SCAN at 500 eV (PAW, Γ point, dipole correction) then relaxed it for up to 12 steps, towards 0.12 eV/Å. Atoms tagged 0 stayed where the potentials put them, and those tagged 2 moved as one body. The undoped stacks' and crystalline oxides' values were calculated beforehand in the DFT code, with the same PAW files. A threshold shift is the vacuum step of a blank, which is the same stack with a layer of HfO₂, less this stack's.", "check_against_measurements": "This method missed its check: for six elements, differences between mean shifts were 0.32 V off, where 0.25 was allowed and predicting no change gives 0.44. That supports a large change's direction, and not its size. The other quantities are unchecked. No measured shift was compared for Be. No measured shift was compared for Ge.", "limits": "There is no silicon channel, gate metal or fixed charge, and the layer was put at the interface by hand. The potentials have no explicit long-range electrostatics. PET-MAD's energies favour large dipoles more than r²SCAN's do, so it probably exaggerates differences between layers. The slab's free faces can set its gap. The melt's height is fixed by an assumed volume for each oxide, which the added thickness mostly repeats.", "note": "This is one small glass. Its step scatters from glass to glass by 0.6 to 1.2 V, depending on the layer, so only the mean of many is a prediction. A state's shares are as the DFT code divides it among the atoms, and another division would give other shares.", "zero_of_the_shifts": "The blank only adds HfO₂ to HfO₂, which should shift nothing, yet its vacuum step lies 0.26 ± 0.05 V from that of the stack with no layer, for an unknown cause. So the zero of these shifts is unsure by about that much, and those from the blank were mostly more negative than the measured ones.", "threshold_shift_of_all_cells_V": {"mean": 0.158, "standard_error": 0.072, "cells": 126, "mean_from_the_stack_with_no_layer": 0.423}, "r2SCAN": {"vacuum_step_hafnia_less_silica_eV": -2.251, "slab_gap_eV": 3.264, "highest_filled_state_shares": {"Si": 0.02, "O": 0.94, "Hf": 0.01, "Be": 0.03, "Ge": 0.0}, "lowest_empty_state_shares": {"Si": 0.04, "O": 0.55, "Hf": 0.07, "Be": 0.01, "Ge": 0.33}, "threshold_shift_V": 0.159, "largest_force_left_eV_per_angstrom": 0.115, "dopants": {"Be": {"effective_coordination_number": 2.94, "oxygen_bond_angstrom": 1.552, "share_of_its_oxygens_on_Si": 0.83, "share_of_its_oxygens_on_Hf": 0.33}, "Ge": {"effective_coordination_number": 4.15, "oxygen_bond_angstrom": 1.791, "share_of_its_oxygens_on_Si": 0.29, "share_of_its_oxygens_on_Hf": 0.57}}, "Si_O_Si_bridges": 40, "oxygens_on_one_Si": 16, "O_O_bonds": 0}, "structure_from_the_learned_potentials": {"cell_angstrom": [10.5, 10.5, 29.0], "elements": "Si O Si Si Si O O O O Si O O Si O O O O O Si O O Si O O Si Si O Si O Si O O O O Si O O Si O Si O O O Si Si O Si Si Si O Si O O O Si O O O O O O O O Si O O O O O Si O O O Hf Hf Hf Hf Hf Hf O Hf O Hf O O O O O Hf Hf O O O O Hf O O O Hf O O O O O Hf O O O O Hf Hf Hf Hf O O O O O O O O Hf O Hf O O O Hf O O O O Hf O O O O Hf O Hf O O Hf O Be Ge Be O O Ge Be O Ge Ge O O O O O O O Be O O", "tags": "11110110001110111110001100100110001001000111100100111100011001000011011112122121111121212221122221111212121121221211221111211221112211222222122211111111111111111111", "positions_angstrom": [[9.508, 8.72, 11.978], [10.1, 10.23, 11.958], [5.743, 9.264, 11.348], [2.639, 7.861, 9.624], [8.864, 7.868, 6.644], [0.16, 2.396, 12.006], [2.209, 7.49, 11.151], [5.533, 2.681, 6.982], [7.373, 4.471, 6.342], [2.384, 2.802, 9.197], [4.057, 9.17, 17.653], [9.249, 4.068, 10.592], [5.854, 4.026, 11.805], [10.433, 10.126, 8.872], [3.137, 9.396, 9.543], [8.958, 1.25, 10.133], [9.049, 8.258, 10.513], [3.107, 1.592, 9.977], [7.825, 7.6, 9.682], [9.747, 3.645, 5.693], [7.304, 3.575, 8.786], [9.928, 2.061, 6.073], [2.299, 8.805, 13.378], [10.492, 7.495, 12.525], [4.35, 5.27, 9.102], [6.373, 3.944, 7.492], [4.982, 0.072, 10.784], [0.784, 9.171, 7.86], [3.167, 4.187, 8.982], [5.269, 5.224, 14.336], [0.902, 5.084, 11.776], [6.188, 0.344, 5.963], [8.029, 0.079, 7.808], [1.421, 7.861, 8.546], [0.255, 3.786, 11.131], [2.064, 2.247, 7.734], [4.922, 0.519, 8.315], [6.772, 1.275, 12.539], [10.311, 8.581, 6.723], [8.949, 4.845, 6.474], [3.718, 6.763, 9.181], [3.595, 6.305, 17.861], [5.896, 6.705, 14.04], [8.463, 4.616, 9.324], [3.978, 0.28, 9.601], [1.906, 10.106, 7.177], [2.13, 1.106, 6.6], [9.561, 1.243, 11.661], [5.07, 1.144, 6.815], [5.334, 5.141, 7.833], [6.25, 7.833, 15.21], [4.647, 8.366, 12.054], [8.42, 8.538, 13.178], [7.76, 5.99, 9.847], [7.746, 10.481, 6.202], [3.649, 1.097, 6.017], [9.071, 6.394, 5.969], [5.259, 4.782, 10.466], [6.016, 2.423, 11.602], [9.815, 1.931, 7.702], [0.899, 1.515, 5.602], [6.852, 10.2, 12.115], [9.45, 4.824, 8.031], [9.256, 0.728, 8.641], [8.181, 7.773, 8.129], [7.981, 8.925, 5.763], [4.803, 4.482, 12.98], [8.347, 1.692, 12.623], [8.751, 1.072, 5.485], [1.94, 8.686, 14.912], [6.493, 8.348, 10.2], [1.012, 3.243, 9.83], [5.192, 8.966, 19.851], [7.0, 9.121, 23.086], [5.223, 7.522, 18.361], [8.75, 6.537, 21.987], [5.248, 1.285, 21.984], [3.365, 4.989, 19.332], [5.248, 6.535, 21.988], [6.874, 6.149, 18.062], [6.878, 4.725, 19.432], [7.005, 3.382, 17.839], [8.715, 2.234, 18.232], [7.11, 0.944, 17.864], [1.747, 10.416, 23.455], [8.779, 3.735, 19.606], [0.003, 5.128, 21.507], [1.64, 6.159, 19.85], [10.499, 9.124, 23.086], [1.748, 6.535, 21.991], [10.496, 10.378, 21.502], [1.758, 1.056, 19.871], [1.656, 3.715, 19.395], [3.497, 10.373, 21.5], [10.499, 3.872, 23.088], [7.0, 2.398, 21.696], [1.746, 2.722, 23.512], [9.04, 8.991, 19.041], [8.447, 7.369, 17.947], [7.848, 7.605, 15.739], [8.862, 6.351, 19.763], [8.75, 7.973, 23.514], [5.923, 9.361, 14.941], [5.248, 10.414, 23.457], [6.998, 10.102, 19.375], [10.5, 7.654, 21.696], [8.924, 3.234, 15.485], [9.226, 5.401, 14.522], [8.747, 10.414, 23.461], [3.423, 10.048, 19.47], [8.75, 1.286, 21.986], [3.499, 9.122, 23.085], [0.129, 10.143, 19.446], [1.749, 7.975, 23.515], [5.321, 1.01, 19.711], [9.794, 5.927, 17.27], [7.001, 10.372, 21.501], [3.498, 7.648, 21.699], [3.323, 1.024, 17.95], [1.73, 9.042, 19.268], [5.032, 1.018, 16.168], [5.37, 2.186, 18.039], [10.498, 2.406, 21.693], [1.619, 2.236, 18.032], [1.227, 4.979, 15.573], [7.0, 7.648, 21.697], [8.746, 5.164, 23.458], [9.437, 7.441, 14.417], [8.709, 0.991, 19.868], [2.307, 10.167, 15.594], [5.249, 2.722, 23.51], [3.495, 5.121, 21.505], [10.489, 5.032, 19.349], [5.181, 6.173, 19.923], [6.996, 5.122, 21.502], [3.498, 2.399, 21.697], [5.247, 5.163, 23.46], [3.497, 3.87, 23.088], [8.75, 2.723, 23.514], [1.746, 1.287, 21.983], [3.451, 3.677, 17.554], [5.249, 7.973, 23.511], [6.999, 3.87, 23.086], [1.749, 5.165, 23.467], [5.922, 0.381, 14.999], [7.917, 4.123, 14.256], [3.156, 8.292, 12.29], [5.24, 7.224, 16.316], [1.982, 2.431, 15.958], [3.706, 10.439, 16.511], [3.722, 6.674, 16.284], [10.39, 3.542, 17.599], [2.669, 4.019, 15.943], [10.081, 4.552, 16.068], [10.464, 1.007, 17.922], [6.426, 4.391, 15.144], [6.871, 8.682, 17.953], [3.908, 5.158, 15.302], [5.098, 3.681, 19.46], [7.338, 4.422, 12.594], [0.324, 8.505, 15.214], [1.051, 6.592, 11.798], [2.697, 7.516, 15.634], [6.244, 1.454, 14.024]]}, "structure_after_r2SCAN": {"cell_angstrom": [10.5, 10.5, 29.0], "elements": "Si O Si Si Si O O O O Si O O Si O O O O O Si O O Si O O Si Si O Si O Si O O O O Si O O Si O Si O O O Si Si O Si Si Si O Si O O O Si O O O O O O O O Si O O O O O Si O O O Hf Hf Hf Hf Hf Hf O Hf O Hf O O O O O Hf Hf O O O O Hf O O O Hf O O O O O Hf O O O O Hf Hf Hf Hf O O O O O O O O Hf O Hf O O O Hf O O O O Hf O O O O Hf O Hf O O Hf O Be Ge Be O O Ge Be O Ge Ge O O O O O O O Be O O", "tags": "11110110001110111110001100100110001001000111100100111100011001000011011112122121111121212221122221111212121121221211221111211221112211222222122211111111111111111111", "positions_angstrom": [[9.433, 8.64, 11.975], [9.94, 10.183, 12.038], [5.68, 9.244, 11.41], [2.618, 7.848, 9.64], [8.864, 7.868, 6.644], [0.041, 2.349, 12.043], [2.109, 7.449, 11.147], [5.533, 2.681, 6.982], [7.373, 4.471, 6.342], [2.384, 2.802, 9.197], [3.65, 9.16, 17.771], [9.229, 4.059, 10.596], [5.656, 4.021, 11.899], [10.433, 10.126, 8.872], [3.113, 9.39, 9.582], [8.909, 1.213, 10.14], [9.122, 8.199, 10.468], [3.125, 1.588, 9.968], [7.837, 7.592, 9.688], [9.747, 3.645, 5.693], [7.304, 3.575, 8.786], [9.928, 2.061, 6.073], [2.231, 8.414, 13.517], [10.36, 7.425, 12.604], [4.35, 5.27, 9.102], [6.373, 3.944, 7.492], [5.036, 0.049, 10.728], [0.784, 9.171, 7.86], [3.167, 4.187, 8.982], [4.884, 5.241, 14.413], [0.843, 5.035, 11.862], [6.188, 0.344, 5.963], [8.029, 0.079, 7.808], [1.421, 7.861, 8.546], [0.214, 3.74, 11.178], [2.064, 2.247, 7.734], [4.922, 0.519, 8.315], [6.619, 1.272, 12.731], [10.311, 8.581, 6.723], [8.949, 4.845, 6.474], [3.718, 6.763, 9.181], [3.171, 6.198, 17.98], [5.445, 6.756, 14.15], [8.457, 4.616, 9.323], [3.98, 0.264, 9.594], [1.906, 10.106, 7.177], [2.13, 1.106, 6.6], [9.432, 1.208, 11.695], [5.07, 1.144, 6.815], [5.334, 5.141, 7.833], [5.813, 7.854, 15.343], [4.521, 8.345, 12.011], [8.192, 8.406, 13.024], [7.734, 5.984, 9.84], [7.746, 10.481, 6.202], [3.649, 1.097, 6.017], [9.071, 6.394, 5.969], [5.2, 4.766, 10.507], [5.785, 2.4, 11.828], [9.815, 1.931, 7.702], [0.899, 1.515, 5.602], [6.59, 10.179, 12.404], [9.45, 4.824, 8.031], [9.256, 0.728, 8.641], [8.181, 7.773, 8.129], [7.981, 8.925, 5.763], [4.544, 4.507, 13.017], [8.193, 1.662, 12.62], [8.751, 1.072, 5.485], [1.636, 8.554, 14.976], [6.558, 8.358, 10.323], [1.037, 3.213, 9.907], [4.681, 8.881, 19.998], [6.48, 9.016, 23.224], [4.746, 7.458, 18.493], [8.23, 6.432, 22.125], [4.727, 1.181, 22.123], [2.906, 4.902, 19.458], [4.728, 6.43, 22.126], [6.387, 6.088, 18.181], [6.412, 4.672, 19.567], [6.508, 3.328, 17.988], [8.205, 2.158, 18.374], [6.597, 0.879, 18.011], [1.227, 10.311, 23.594], [8.295, 3.638, 19.755], [-0.517, 5.024, 21.646], [1.144, 6.056, 19.993], [9.979, 9.019, 23.225], [1.228, 6.431, 22.13], [9.975, 10.273, 21.641], [1.258, 0.986, 19.994], [1.209, 3.641, 19.426], [2.976, 10.268, 21.639], [9.979, 3.767, 23.227], [6.48, 2.294, 21.835], [1.226, 2.617, 23.65], [8.581, 8.882, 19.179], [7.966, 7.294, 18.072], [7.438, 7.626, 15.804], [8.326, 6.24, 19.902], [8.23, 7.868, 23.652], [5.49, 9.402, 15.137], [4.728, 10.309, 23.596], [6.468, 10.041, 19.508], [9.98, 7.549, 21.835], [8.534, 3.223, 15.584], [8.882, 5.421, 14.681], [8.226, 10.31, 23.6], [2.926, 9.991, 19.577], [8.23, 1.181, 22.125], [2.979, 9.017, 23.223], [-0.369, 10.06, 19.583], [1.228, 7.871, 23.654], [4.776, 0.932, 19.838], [9.344, 5.863, 17.448], [6.48, 10.267, 21.639], [2.978, 7.543, 21.838], [2.8, 0.93, 18.017], [1.241, 8.979, 19.371], [4.575, 1.079, 16.24], [4.855, 2.165, 18.177], [9.978, 2.301, 21.832], [1.102, 2.132, 18.105], [0.853, 4.937, 15.838], [6.48, 7.544, 21.836], [8.226, 5.059, 23.597], [9.059, 7.452, 14.44], [8.195, 0.894, 20.006], [2.046, 10.085, 15.51], [4.729, 2.617, 23.649], [2.975, 5.016, 21.643], [10.003, 4.945, 19.476], [4.696, 6.105, 20.064], [6.476, 5.018, 21.641], [2.978, 2.294, 21.836], [4.726, 5.058, 23.599], [2.977, 3.766, 23.227], [8.23, 2.618, 23.652], [1.226, 1.183, 22.121], [3.118, 3.589, 17.641], [4.729, 7.868, 23.65], [6.479, 3.765, 23.225], [1.228, 5.06, 23.606], [5.582, 0.444, 15.159], [7.569, 4.144, 14.378], [3.062, 8.144, 12.323], [4.795, 7.21, 16.432], [1.539, 2.381, 16.078], [3.327, 10.397, 16.576], [3.287, 6.614, 16.419], [9.879, 3.46, 17.737], [2.297, 3.945, 16.058], [9.677, 4.522, 16.221], [9.953, 0.917, 18.049], [6.068, 4.463, 15.23], [6.401, 8.612, 18.107], [3.498, 5.11, 15.356], [4.624, 3.613, 19.645], [7.116, 4.435, 12.69], [-0.01, 8.518, 15.134], [0.957, 6.554, 11.876], [2.177, 7.455, 15.951], [6.214, 1.483, 14.271]]}, "run_times": ["melt and quench of 2 cells with the learned potential PET-MAD, 64 runs (164 atoms): 3,076 to 6,267 s each on 4 vCPUs (AMD EPYC).", "r²SCAN relaxation, 128 runs (164 atoms): 103 to 547 s each on 16 vCPUs (AMD EPYC, Intel Xeon).", "HSE06 single point, 4 runs (164 atoms): 415 to 1,285 s each on 16 vCPUs (AMD EPYC, Intel Xeon)."]}